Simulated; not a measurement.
{"formula": "AuAsO4", "space_group": "C2/c", "property": "point defect", "of": {"defect": "S on O's site", "site": ["O", "8f", 0.0212, 0.2291, 0.0743]}, "method": {"name": "r²SCAN supercell at one k-point, searched from several starting structures in PBEsol, corrected for its size, and set against HSE06's band edges", "program": "VASP 6.6.1, with our DFT code for the band edges and the permittivity, and pydefect 0.10.1 for the correction", "known_error": "This sort of defect wasn't checked systematically, but donors' levels deeper than 0.1 eV were 0.4 eV from measured ones on average, and anion vacancies' 0.6 eV; formation energies were 0.5 eV off for Schottky and Frenkel pairs, nearly all in halides, and a like calculation of neutral oxygen vacancies was 0.8 eV off."}, "notes": ["The remaining notes are on the crystal's structure and ground state.", "In our tests on compounds of Rh, Ir, Pd, Pt or Au with oxygen or a halogen, the gap in r²SCAN was typically 30 to 50% narrower than HSE06's, which may itself be too wide."], "caution": "Some of these results are doubtful; see the notes after them.", "values": {"host_band_gap_eV": 3.72, "stable_charges": [1, 0], "transition_levels": [{"charges": "+1/0", "above_valence_band_eV": 0.86, "below_conduction_band_eV": 2.86}], "formation_energy_with_fermi_level_at_valence_band_top_eV": {"+2": 4.68, "+1": 4.08, "0": 4.94}, "formation_energy_with_fermi_level_in_mid_gap_eV": 4.94, "growth_for_these_energies": {"chemical_potentials_from_elements_at_0_K_eV": {"S": -3.87, "O": -0.42}, "in_equilibrium_with": ["elemental Au", "solid As₂O₅ from the Materials Project", "solid AuSO₄ from the Materials Project"]}, "unpaired_electrons": {"+1": 1, "0": 0}, "capture_of_a_carrier": {"charge_before": 1, "captures": "electron", "zero_phonon_line_eV": 2.86, "relaxation_energy_eV": 0.39, "mean_phonon_energy_meV": 52, "huang_rhys_factor": 7.5, "classical_barrier_to_nonradiative_capture_eV": 3.91, "emission_peak_if_radiative_eV": 2.47, "emission_width_at_300_K_eV": 0.38}}, "structure": {"cell": {"a": 8.031, "b": 5.879, "c": 7.849, "beta": 96.33}, "sites": [["Au", "4c", 0.25, 0.25, 0], ["As", "4e", 0, 0.0658, 0.25], ["O", "8f", 0.0212, 0.2291, 0.0743], ["O", "8f", 0.1808, 0.0861, 0.7826]], "relaxed_in": "r²SCAN", "starting_structure": "a calculated one from the Materials Project"}, "ground_state": {"method": "r²SCAN", "program": "our DFT code", "energy_above_hull_meV_per_atom": 0, "magnetic_order": "none"}, "notes_on_the_results": {"notes": ["Charges from +2 to −2 were calculated, in a supercell of 48 atoms whose images lie 9.8 Å apart. There, at one mean-value k-point, away from Γ, VASP relaxed 16 defect structures with PBEsol, and then, with r²SCAN, the best at each charge that the defect held. A relaxation stops, often at its first step in the second functional, once it is predicted to gain under 4 meV more in the first or 8 meV in the second, and that gain is counted. One that runs out of steps may have up to 50 meV left. The size correction (after Kumagai and Oba) uses a static permittivity of 5.1 to 6.9 by axis. Of two sites it is on the one that is lowest at a charge of 0, by 0.17 eV in PBEsol. Its other charges were started only there, and on another site its levels may differ.", "Aligned by the mean electrostatic potential, HSE06's valence-band top lies 0.89 eV below r²SCAN's, and its conduction-band bottom 0.52 eV above r²SCAN's, whose gap is 2.31 eV with the supercell's settings. These values leave out spin–orbit coupling, which widens the ground state's gap by 0.02 eV. Unless it is said below, a deep level stays put while those edges move, so its depth changes by that edge's shift.", "At a charge of 0, it has 1 As at 2.14 Å and 1 Au at 2.26 Å, where O had 1 As at 1.70 Å and 1 Au at 1.99 Å, and lies 0.5 Å off the site. At a charge of +1, with one unpaired electron and 50% of the atoms' spin on one S, it has 1 As at 2.24 Å and 1 Au at 2.25 Å, where O had 1 As at 1.70 Å and 1 Au at 1.99 Å, and lies 0.5 Å off the site.", "At a charge of +2 it or the atoms near it can rearrange, but the best such structure that was found misses being stable by 0.60 eV where it comes nearest: it has 1 O at 1.71 Å, where O had 1 As at 1.70 Å and 1 Au at 1.99 Å (of which 1 Au is now 2.23 Å away and 1 As is now 2.37 Å away), and lies 1.1 Å off the site.", "By these energies the crystal can't form from O₂ at 1000 K and 1 bar (−1.10 eV for O), so the growth that needs the least of that gas is taken, whether or not it is the best.", "At a charge of +1 the defect can capture an electron from the conduction-band bottom, which frees 2.86 eV. The atoms then move, by 1.8 amu^½ Å in mass-weighted distance, and give 0.39 eV to phonons, so the emission peaks at 2.47 eV. Of that relaxation, 0.16 eV is the correction for the cell's size, mostly for the ions' polarisation beyond it. The motion and its forces are only those within the cell. By the forces that set off that motion, the phonons' mean energy is 52 meV, and so the Huang–Rhys factor is 7.5. That makes the band 0.33 eV wide at half its height in the cold, and 0.38 eV at 300 K. The two states' parabolas cross 3.9 eV up, which is the classical barrier to capture without light. Any error in HSE06's gap passes into these energies. Stiff modes rule the phonons' mean energy, so the Huang–Rhys factor is a lower bound. The electron is taken from its band's edge, though by this method it first traps itself in this crystal, by 0.61 eV, which would lower the zero-phonon line by as much. In our tests in GaN, this method's emission peaks were 0.15 to 0.9 eV too low.", "The size correction reaches 1.6 eV, so the energy at a charge of +2 is less sure. The level (+1/0) lies inside r²SCAN's own valence band, and would leave the gap if it moved with that edge to HSE06's. An electron that might trap itself beside it wasn't sought. Only the nearest neighbours are listed, so longer bonds may be left out. HSE06 often makes so wide a gap too narrow, by a few tenths of an eV or, in the widest, by over 2 eV, so levels may lie further from one edge or both than is given, and one just inside the true gap may be missed. The edges' error also passes into the formation energies of charged states, and of those with a shallow or localised carrier."]}, "run_times": {"this_property": ["Our DFT code, r²SCAN single point (12 atoms, 48 k-points): 9 s on 4 vCPUs (AMD EPYC).", "Our DFT code, HSE06 single point with band energies (12 atoms, 48 k-points, bands at 3 k-points): 54 s on 16 vCPUs (AMD EPYC).", "Our DFT code, r²SCAN single point with band energies (12 atoms, 108 k-points, bands at 4 k-points): 12 s on 4 vCPUs (AMD EPYC).", "Our DFT code, r²SCAN DFPT Γ-point phonons, permittivity and Born charges with their ground state (12 atoms, 96 k-points, further k-points of its own for the field's response): 31 s on 16 vCPUs (AMD EPYC).", "pydefect, finite-size charge corrections, 16 runs: 2 s each on 4 vCPUs, summing to 32 s.", "Its runs, timed or not, include those on the perfect crystal, and any on an element, but not those behind its hull of competing phases."]}}